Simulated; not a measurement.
{"formula": "ZrCu4Ag", "space_group": "F-43m", "property": "optical response and colour of a metal", "method": {"name": "r²SCAN", "program": "dft", "known_error": "In our tests on 21 metals, its reflectance near 633 nm missed the measured one by 4 percentage points in the median, but by 19 to 28 in copper, TiN and AuAl₂, and in an earlier test by 38 in VN."}, "notes": ["The spectrum is that of independent particles, without local fields or spin–orbit coupling. The free electrons' damping isn't calculated, but taken as 0.1 eV. The transitions between bands are smeared by 0.1 eV, and their lifetimes, which would smooth peaks and dips, are left out.", "A reflectance is a flat surface's at normal incidence, and the colour is that of its mirror reflection in daylight. They and ε are means over polarisations. The film is free-standing and has that mean ε, and the sunlight is AM1.5G. The sphere is far smaller than the wavelength, and a value for a range is a mean over photon energy. The dip is the lowest clear local minimum from 390 to 750 nm, and its place is only rough.", "r²SCAN puts the filled d bands of Cu too high, so any transitions from them begin too low, in a true metal by some tenths of an eV.", "The lowest plasmon is taken as the first energy at which ε₁ rises through zero with an ε₂ under 2, or under 5 if that zero is sharp. The strongest peak of energy loss can lie far higher. Over 8 eV ε₁ often grazes zero, so the plasmon can be many eV wide, and another zero could have counted. Its energy hasn't been tested against measurement."], "values": {"unscreened_plasma_energy_of_free_electrons_eV": 4.06, "lowest_plasmon_eV": 10.12, "interband_onset_eV": null, "reflectance_percent": {"450 nm": 53, "550 nm": 62, "633 nm": 59, "650 nm": 59}, "permittivity_at_633_nm": {"ε1": -3.2, "ε2": 24}, "dip_in_reflectance": {"wavelength_nm": 510, "reflectance_percent": 48}, "interband_ε2": {"0.5 eV": 39, "0.75 eV": 60, "1 eV": 42, "1.25 eV": 35, "1.5 eV": 35, "2 eV": 24, "3 eV": 12, "5 eV": 8.7}, "plasmonic_quality_−ε1/ε2_at_633_nm": 0.13, "colour_CIELAB": {"L*": 81, "a*": 2, "b*": 6, "C*": 6}, "sunlight_absorbed_by_an_opaque_piece_percent": 39, "daylight_through_a_10_nm_film_percent": 24, "absorption_of_a_small_sphere_in_water_um2_per_um3": {"400 to 700 nm": 16, "700 to 1350 nm": 4.3}, "mean_interband_ε2_from_800_to_2500_nm": 44}, "structure": {"cell": {"a": 6.935}, "sites": [["Zr", "4a", 0, 0, 0], ["Cu", "16e", 0.6245, 0.6245, 0.6245], ["Ag", "4c", 0.25, 0.25, 0.25]], "relaxed_in": "r²SCAN", "starting_structure": "a calculated one from the Materials Project"}, "ground_state": {"method": "r²SCAN", "program": "dft", "energy_above_hull_meV_per_atom": 0, "magnetic_order": "none"}, "notes_on_the_results": {"notes": ["The mean ε₁ first rises through zero at 0.46 eV, but with an ε₂ of 49 that is too damped to count as a plasmon. The lowest zero that is sharp, or has little loss, is the plasmon at 10.12 eV.", "Up to 8 eV, the mean ε₂ of the transitions between bands has local peaks of 63 at 0.7 eV and 9.7 at 5.3 eV. It is already over 1 at 0.3 eV, the lowest energy that is looked at, so no onset is given. A clear window, in which it stays under 1 just above the plasmon, is looked for only where the plasmon lies under 5 eV.", "Between 0.5 and 5 eV, a small sphere of it in water absorbs with its most prominent peak at 2.36 eV, where its cross-section for each volume is 20 μm² per μm³ and ε is −3.7 + 12i. By 5 eV that cross-section has risen further, to 56. The sphere's plasmon needs ε₁ near −3.5 and a small ε₂."]}, "run_times": {"this_property": ["r²SCAN single point with independent-particle optics (6 atoms, 9×9×9 k-mesh, 32 empty bands): 2.3 min on 4 vCPUs (AMD EPYC)."]}}